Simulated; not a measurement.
{"formula": "CoCuZnGa", "space_group": "P4mm", "property": "relaxed structure and formation energy", "method": {"name": "r²SCAN", "program": "dft", "known_error": "On magnetic metals in our tests, it missed measured formation enthalpies by 0.08 eV per atom and volumes by 2% on average. Its competing phases and elements may have used any of our builds. Put on one zero, their energies agreed within 0.13 meV per atom in nine of ten, but about one magnetic run in fifty ended in another state."}, "notes": ["A learned potential took the relaxation's first steps, and DFT finished it. No distortion of lower symmetry was looked for, except any that an order of spins or orbitals brings, so the crystal may be unstable against one.", "The hull is built from a list of measured and predicted phases of these elements, in the same method. Most of those were relaxed by a learned potential and then loosely by DFT, which in a few left the potential's cell as it was.", "In our tests the cohesive energies of 22 transition metals missed by 0.4 eV per atom on average, and a compound carries its elements' errors in proportion.", "The states at the Fermi level are averaged over about 0.1 eV.", "Our list of phases has no other structure of this formula, so none was compared.", "r²SCAN puts the magnetic metals Cr, Fe and Co too low in energy beside many of their compounds, so one that has been made can seem unstable, most of all where that element is among its competing phases. In our tests, the formation energies of CoSb, Co₂P, Zr₂Co, HfCo₂, FeGe, FeSi and Cr₃Si lay about 0.1 to 0.2 eV per atom above measured ones, but those of Pt's alloys with Cr or Fe (CrPt₃, FePt, FePt₃ and Fe₃Pt) lay about as far below.", "r²SCAN can give a metal moments that are too large, or that the real one lacks, and can choose the wrong order."], "caution": "Some of these results are doubtful; see the notes after them.", "values": {"formation_energy_eV_per_atom": -0.076, "energy_above_hull_meV_per_atom": 73, "cohesive_energy_eV_per_atom": 3.31, "band_gap_eV": 0.0, "states_at_fermi_level_per_eV_per_atom": 0.34, "unenhanced_sommerfeld_coefficient_mJ_per_K2_per_mol_of_atoms": 0.8, "density_g_per_cm3": 8.7, "volume_Å3_per_atom": 12.3, "magnetic_order": "antiferromagnetic", "kind_of_order_is_decided_in_this_method": true, "net_moment_μB_per_formula_unit": 0.0, "dimensions_of_bonding": 3, "is_polar": true, "nearest_neighbours_Å": {"Co–Ga": 2.45, "Co–Zn": 2.52, "Cu–Zn": 2.54}, "neighbours": {"Co": "4 Ga at 2.45 Å, 4 Zn at 2.52 Å and 2 Cu at 2.80 and 2.87 Å", "Cu": "4 Zn at 2.54 Å, 4 Ga at 2.57 Å, 2 Co at 2.80 and 2.87 Å and 4 Cu at 2.94 Å", "Zn": "4 Co at 2.52 Å, 4 Cu at 2.54 Å, 2 Ga at 2.71 and 2.96 Å and 4 Zn at 2.94 Å", "Ga": "4 Co at 2.45 Å, 4 Cu at 2.57 Å, 2 Zn at 2.71 and 2.96 Å and 4 Ga at 2.94 Å"}, "shortest_distances_of_other_pairs_Å": {"Co–Co": 2.94}, "lowest_mixture_of_other_formulas": [{"formula": "CoGa", "space_group": "Pm-3m", "share_of_atoms": 0.5, "formation_energy_eV_per_atom": -0.189, "structure_is_from": "the Materials Project"}, {"formula": "Cu5Zn8", "space_group": "I-43m", "share_of_atoms": 0.342, "formation_energy_eV_per_atom": -0.126, "structure_is_from": "the Materials Project"}, {"formula": "Cu3Zn", "space_group": "Pm-3m", "share_of_atoms": 0.158, "formation_energy_eV_per_atom": -0.076, "structure_is_by_analogy": true}], "energy_above_that_mixture_meV_per_atom": 73}, "structure": {"cell": {"a": 2.945, "c": 5.673}, "sites": [["Co", "1a", 0, 0, 0], ["Cu", "1a", 0, 0, 0.4939], ["Zn", "1b", 0.5, 0.5, 0.7496], ["Ga", "1b", 0.5, 0.5, 0.2277]], "relaxed_in": "r²SCAN", "before_relaxation": {"source": "a calculated one from the Alexandria database", "space_group": "P4mm", "cell": {"a": 2.81, "c": 6.426}, "sites": [["Co", "1a", 0, 0, 0], ["Cu", "1a", 0, 0, 0.4921], ["Zn", "1b", 0.5, 0.5, 0.7549], ["Ga", "1b", 0.5, 0.5, 0.224]]}}, "notes_on_the_results": {"notes": ["The formation energy is relative to ferromagnetic fcc Co (lower in r²SCAN than its usual form), fcc Cu, hcp Zn and α-Ga.", "In its magnetic order, a distortion strains the crystal by up to 2.9%, which is averaged out in the structure that is given."]}, "run_times": {"relaxation_and_ground_state": ["The learned potential PET-OMat, first guess at the structure, which DFT may not use (4 atoms): 7 s on 4 vCPUs (AMD EPYC).", "r²SCAN single point, 26 runs: from 5 s (4 atoms, 968 k-points, light settings) to 88 s (8 atoms, 512 k-points, spin-polarised, light settings) on 4 vCPUs, summing to 14 min.", "r²SCAN single point (8 atoms, 882 k-points, spin-polarised): 8 s on 16 vCPUs (AMD EPYC).", "r²SCAN relaxation, 2 runs (4 atoms): 20 s (726 k-points, 8 steps) and 26 s (810 k-points, spin-polarised, 5 steps) on 4 vCPUs (Intel Xeon).", "r²SCAN relaxation, 10 runs: from 7 s (8 atoms, 392 k-points, spin-polarised, 6 steps) to 47 s (8 atoms, 400 k-points, spin-polarised, 9 steps) on 16 vCPUs, summing to 3.0 min.", "r²SCAN single point with band energies (8 atoms, 882 k-points, bands at 348 k-points, spin-polarised): 62 s on 16 vCPUs (Intel Xeon).", "Together these used 2.1 vCPU-hours."]}}